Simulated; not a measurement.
{"series": "Ions by the loss of F from WFₙ(OH), in the gas", "what_changes": "the number of F ligands, n", "about": "These values are gathered from the members' own records, and the series may have further members that aren't given here. A pair of members is compared in the methods that have both. The methods disagree on it if two put it in opposite orders, each by more than any stated margin, and it's otherwise too close to tell if one is within that margin. Signs are counted likewise. A percentage is null where the mean size is within the margin. Agreement between methods doesn't show that they're right.", "quantities": [{"quantity": "the threshold at 0 K of dissociative attachment, with the electron on what is lost, in eV", "methods_and_checks": ["A threshold is the least energy that an electron has to bring for the parts at rest, with no barrier or resonance calculated, and a negative one means that the step gives out energy. Single points in PySCF, in a triple-zeta basis with diffuse functions (quadruple zeta for CCSD(T)), on ωB97X-D3(BJ) structures, with a shared spin–orbit shift and, unless the value is vertical, zero-point energy. A member may never have been made. Each ion has the lowest form that any start reached. Other isomers weren't searched for, and may lie lower. Thresholds of attachment aren't checked against measurements."], "members": [{"member": "e⁻ + WF(OH) → W(OH) + F⁻", "note": "The methods disagree on the spin of WF(OH): the singlet is lower in r²SCAN-D4, by up to 0.12 eV. The relaxed WF(OH) is taken as the triplet in every method. The methods disagree on the spin of W(OH): the sextet is lower in PBE0-D3(BJ) and r²SCAN-D4, by up to 0.45 eV. The relaxed W(OH) is taken as the quartet in every method.", "ωB97M-V": 3.06, "PBE0-D3(BJ)": 3.01, "r²SCAN-D4": 3.06, "B2GP-PLYP-D3(BJ)": 3.07, "CCSD(T)": 2.94}, {"member": "e⁻ + WF2(OH) → WF(OH) + F⁻", "note": "The methods disagree on the spin of WF(OH): the singlet is lower in r²SCAN-D4, by up to 0.12 eV. The relaxed WF(OH) is taken as the triplet in every method. The doublet of WF2(OH) lies too close to its quartet to be sure of its spin.", "ωB97M-V": 1.84, "PBE0-D3(BJ)": 2.26, "r²SCAN-D4": 2.52, "B2GP-PLYP-D3(BJ)": 1.91, "CCSD(T)": 1.92}, {"member": "e⁻ + WF3(OH) → WF2(OH) + F⁻", "note": "The doublet of WF2(OH) lies too close to its quartet to be sure of its spin.", "ωB97M-V": 2.24, "PBE0-D3(BJ)": 2.05, "r²SCAN-D4": 2.32, "B2GP-PLYP-D3(BJ)": 2.2, "CCSD(T)": 2.17}, {"member": "e⁻ + WF4(OH) → WF3(OH) + F⁻", "ωB97M-V": 1.44, "PBE0-D3(BJ)": 1.65, "r²SCAN-D4": 1.79, "B2GP-PLYP-D3(BJ)": 1.47, "CCSD(T)": 1.41}, {"member": "e⁻ + WF5(OH) → WF4(OH) + F⁻", "ωB97M-V": 1.35, "PBE0-D3(BJ)": 1.49, "r²SCAN-D4": 1.86, "B2GP-PLYP-D3(BJ)": 1.47, "CCSD(T)": 1.41}], "agreement": {"margin": 0.05, "all methods": {"on_each_member's_sign": {"agree": 5, "disagree": 0}, "on_each_pair's_order": {"agree": 8, "disagree": 2}}, "PBE0-D3(BJ) against ωB97M-V": {"on_each_member's_sign": {"agree": 5, "disagree": 0}, "on_each_pair's_order": {"agree": 9, "disagree": 1}, "mean_difference": 0.106, "mean_absolute_difference_as_percent_of_the_mean_size": 10.2, "mean_absolute_difference_in_changes_between_members_as_percent_of_their_mean_size": 35.1}, "r²SCAN-D4 against ωB97M-V": {"on_each_member's_sign": {"agree": 5, "disagree": 0}, "on_each_pair's_order": {"agree": 8, "disagree": 2}, "mean_difference": 0.324, "mean_absolute_difference_as_percent_of_the_mean_size": 16.3, "mean_absolute_difference_in_changes_between_members_as_percent_of_their_mean_size": 42.4}, "B2GP-PLYP-D3(BJ) against ωB97M-V": {"on_each_member's_sign": {"agree": 5, "disagree": 0}, "on_each_pair's_order": {"agree": 9, "disagree": 0, "too_close_to_tell": 1}, "mean_difference": 0.038, "mean_absolute_difference_as_percent_of_the_mean_size": 2.7, "mean_absolute_difference_in_changes_between_members_as_percent_of_their_mean_size": 9.0}, "CCSD(T) against ωB97M-V": {"on_each_member's_sign": {"agree": 5, "disagree": 0}, "on_each_pair's_order": {"agree": 9, "disagree": 0, "too_close_to_tell": 1}, "mean_difference": -0.016, "mean_absolute_difference_as_percent_of_the_mean_size": 3.6, "mean_absolute_difference_in_changes_between_members_as_percent_of_their_mean_size": 12.6}}}, {"quantity": "the threshold at 0 K of dissociative ionisation, in eV", "methods_and_checks": ["A threshold is the least energy that an electron has to bring for the parts at rest, with no barrier or resonance calculated, and a negative one means that the step gives out energy. Single points in PySCF, in a triple-zeta basis with diffuse functions (quadruple zeta for CCSD(T)), on ωB97X-D3(BJ) structures, with a shared spin–orbit shift and, unless the value is vertical, zero-point energy. A member may never have been made. Each ion has the lowest form that any start reached. Other isomers weren't searched for, and may lie lower. The check that follows covers only the members that are marked as within it. On 16 measured thresholds of dissociative ionisation (of halomethanes, three hydrides and three carbonyls), ωB97M-V is off by a mean of 0.25 eV (2.1%), which passes the limit of 3% that was set beforehand, as do its trends."], "members": [{"member": "e⁻ + WF(OH) → W(OH)⁺ + F + 2 e⁻", "note": "The methods disagree on the spin of WF(OH): the singlet is lower in r²SCAN-D4, by up to 0.12 eV. The relaxed WF(OH) is taken as the triplet in every method.", "ωB97M-V": 13.9, "PBE0-D3(BJ)": 13.38, "r²SCAN-D4": 13.38, "B2GP-PLYP-D3(BJ)": 13.77, "CCSD(T)": 13.71}, {"member": "e⁻ + WF2(OH) → WF(OH)⁺ + F + 2 e⁻", "note": "The doublet of WF2(OH) lies too close to its quartet to be sure of its spin.", "ωB97M-V": 13.04, "PBE0-D3(BJ)": 12.95, "r²SCAN-D4": 13.05, "B2GP-PLYP-D3(BJ)": 12.94, "CCSD(T)": 12.92}, {"member": "e⁻ + WF3(OH) → WF2(OH)⁺ + F + 2 e⁻", "note": "The methods disagree on the spin of WF2(OH)⁺: the triplet is lower in PBE0-D3(BJ), by up to 0.03 eV. The relaxed WF2(OH)⁺ is taken as the singlet in every method. In ωB97M-V, WF2(OH)⁺ is a mixture of spins (⟨S²⟩ is 0.37, against 0.00 for a pure singlet), and no energy is corrected for that.", "ωB97M-V": 13.14, "PBE0-D3(BJ)": 13.01, "r²SCAN-D4": 13.15, "B2GP-PLYP-D3(BJ)": 13.17, "CCSD(T)": 13.22}, {"member": "e⁻ + WF4(OH) → WF3(OH)⁺ + F + 2 e⁻", "ωB97M-V": 13.14, "PBE0-D3(BJ)": 12.99, "r²SCAN-D4": 13.09, "B2GP-PLYP-D3(BJ)": 13.08, "CCSD(T)": 13.16}, {"member": "e⁻ + WF5(OH) → WF4(OH)⁺ + F + 2 e⁻", "ωB97M-V": 13.29, "PBE0-D3(BJ)": 13.17, "r²SCAN-D4": 13.35, "B2GP-PLYP-D3(BJ)": 13.26, "CCSD(T)": 13.34}], "agreement": {"margin": 0.05, "all methods": {"on_each_member's_sign": {"agree": 5, "disagree": 0}, "on_each_pair's_order": {"agree": 7, "disagree": 0, "too_close_to_tell": 3}}, "PBE0-D3(BJ) against ωB97M-V": {"on_each_member's_sign": {"agree": 5, "disagree": 0}, "on_each_pair's_order": {"agree": 8, "disagree": 0, "too_close_to_tell": 2}, "mean_difference": -0.202, "mean_absolute_difference_as_percent_of_the_mean_size": 1.5, "mean_absolute_difference_in_changes_between_members_as_percent_of_their_mean_size": 47.6}, "r²SCAN-D4 against ωB97M-V": {"on_each_member's_sign": {"agree": 5, "disagree": 0}, "on_each_pair's_order": {"agree": 7, "disagree": 0, "too_close_to_tell": 3}, "mean_difference": -0.098, "mean_absolute_difference_as_percent_of_the_mean_size": 1.0, "mean_absolute_difference_in_changes_between_members_as_percent_of_their_mean_size": 65.2}, "B2GP-PLYP-D3(BJ) against ωB97M-V": {"on_each_member's_sign": {"agree": 5, "disagree": 0}, "on_each_pair's_order": {"agree": 9, "disagree": 0, "too_close_to_tell": 1}, "mean_difference": -0.058, "mean_absolute_difference_as_percent_of_the_mean_size": 0.5, "mean_absolute_difference_in_changes_between_members_as_percent_of_their_mean_size": 20.9}, "CCSD(T) against ωB97M-V": {"on_each_member's_sign": {"agree": 5, "disagree": 0}, "on_each_pair's_order": {"agree": 9, "disagree": 0, "too_close_to_tell": 1}, "mean_difference": -0.032, "mean_absolute_difference_as_percent_of_the_mean_size": 0.7, "mean_absolute_difference_in_changes_between_members_as_percent_of_their_mean_size": 38.0}}}, {"quantity": "the threshold at 0 K of dissociative attachment, with the electron on what remains, in eV", "methods_and_checks": ["A threshold is the least energy that an electron has to bring for the parts at rest, with no barrier or resonance calculated, and a negative one means that the step gives out energy. Single points in PySCF, in a triple-zeta basis with diffuse functions (quadruple zeta for CCSD(T)), on ωB97X-D3(BJ) structures, with a shared spin–orbit shift and, unless the value is vertical, zero-point energy. A member may never have been made. Each ion has the lowest form that any start reached. Other isomers weren't searched for, and may lie lower. Thresholds of attachment aren't checked against measurements."], "members": [{"member": "e⁻ + WF(OH) → W(OH)⁻ + F", "note": "The methods disagree on the spin of WF(OH): the singlet is lower in r²SCAN-D4, by up to 0.12 eV. The relaxed WF(OH) is taken as the triplet in every method.", "ωB97M-V": 5.57, "PBE0-D3(BJ)": 5.3, "r²SCAN-D4": 5.34, "B2GP-PLYP-D3(BJ)": 5.64, "CCSD(T)": 5.37}, {"member": "e⁻ + WF2(OH) → WF(OH)⁻ + F", "note": "The doublet of WF2(OH) lies too close to its quartet to be sure of its spin.", "ωB97M-V": 4.48, "PBE0-D3(BJ)": 4.67, "r²SCAN-D4": 4.97, "B2GP-PLYP-D3(BJ)": 4.57, "CCSD(T)": 4.43}, {"member": "e⁻ + WF3(OH) → WF2(OH)⁻ + F", "ωB97M-V": 4.48, "PBE0-D3(BJ)": 4.32, "r²SCAN-D4": 4.62, "B2GP-PLYP-D3(BJ)": 4.45, "CCSD(T)": 4.33}, {"member": "e⁻ + WF4(OH) → WF3(OH)⁻ + F", "ωB97M-V": 3.23, "PBE0-D3(BJ)": 3.4, "r²SCAN-D4": 3.7, "B2GP-PLYP-D3(BJ)": 3.32, "CCSD(T)": 3.16}, {"member": "e⁻ + WF5(OH) → WF4(OH)⁻ + F", "note": "The methods disagree on the spin of WF4(OH)⁻: the singlet is lower in r²SCAN-D4, by up to 0.03 eV. The relaxed WF4(OH)⁻ is taken as the triplet in every method. CCSD(T) is unsure, since its triples move it by 0.63 eV for this value.", "ωB97M-V": 2.74, "PBE0-D3(BJ)": 2.95, "r²SCAN-D4": 3.59, "B2GP-PLYP-D3(BJ)": 3.0, "CCSD(T)": 2.81}], "agreement": {"margin": 0.05, "all methods": {"on_each_member's_sign": {"agree": 5, "disagree": 0}, "on_each_pair's_order": {"agree": 9, "disagree": 0, "too_close_to_tell": 1}}, "PBE0-D3(BJ) against ωB97M-V": {"on_each_member's_sign": {"agree": 5, "disagree": 0}, "on_each_pair's_order": {"agree": 9, "disagree": 0, "too_close_to_tell": 1}, "mean_difference": 0.028, "mean_absolute_difference_as_percent_of_the_mean_size": 4.9, "mean_absolute_difference_in_changes_between_members_as_percent_of_their_mean_size": 19.0}, "r²SCAN-D4 against ωB97M-V": {"on_each_member's_sign": {"agree": 5, "disagree": 0}, "on_each_pair's_order": {"agree": 9, "disagree": 0, "too_close_to_tell": 1}, "mean_difference": 0.344, "mean_absolute_difference_as_percent_of_the_mean_size": 10.6, "mean_absolute_difference_in_changes_between_members_as_percent_of_their_mean_size": 36.3}, "B2GP-PLYP-D3(BJ) against ωB97M-V": {"on_each_member's_sign": {"agree": 5, "disagree": 0}, "on_each_pair's_order": {"agree": 9, "disagree": 0, "too_close_to_tell": 1}, "mean_difference": 0.096, "mean_absolute_difference_as_percent_of_the_mean_size": 2.6, "mean_absolute_difference_in_changes_between_members_as_percent_of_their_mean_size": 8.7}, "CCSD(T) against ωB97M-V": {"on_each_member's_sign": {"agree": 5, "disagree": 0}, "on_each_pair's_order": {"agree": 9, "disagree": 0, "too_close_to_tell": 1}, "mean_difference": -0.08, "mean_absolute_difference_as_percent_of_the_mean_size": 2.6, "mean_absolute_difference_in_changes_between_members_as_percent_of_their_mean_size": 9.3}}}]}